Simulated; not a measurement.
{"formula": "SrCa4O5", "space_group": "C2/m", "property": "Raman spectrum", "method": {"name": "harmonic modes at Γ, from force constants, Born charges and Raman tensors by perturbation theory in r²SCAN, with Placzek's formula for a powder's areas at 532 nm and 300 K, off resonance", "program": "The DFT code, with our own scripts for the modes, their symmetries and their areas", "known_error": "In our tests on 40 insulators, half of 110 measured Raman lines were met within 1.4%, and nine in ten within 7%; the line of largest area was the one that is measured strongest in 8 of 10 crystals (whose spectra we took from memory), and no efficiency was set against a measured one."}, "notes": ["Strongest means of largest area. Widths aren't calculated, and a narrow line may stand taller.", "Only a few kinds of bond are examined in naming a mode's motion, so it may also stretch others.", "The remaining notes are on the crystal's structure and ground state.", "The gap in r²SCAN is typically 20 to 30% too narrow, by our tests."], "caution": "Some of these results are doubtful; see the notes after them.", "values": {"lines_allowed_by_symmetry": 12, "strongest_line_cm-1": 216, "strongest_line_percent_of_area": 24, "strongest_line_efficiency_1e-9_per_cm_per_sr": 1.1, "total_efficiency_1e-9_per_cm_per_sr": 4.6, "lines": [{"frequency_cm-1": 175, "symmetry": "Bg", "area_percent_of_strongest": 30, "kinetic_energy_and_motion": "Ca 94%"}, {"frequency_cm-1": 180, "symmetry": "Bg", "area_percent_of_strongest": 11, "kinetic_energy_and_motion": "Ca 97%"}, {"frequency_cm-1": 190, "symmetry": "Ag", "area_percent_of_strongest": 98, "kinetic_energy_and_motion": "Ca 93%"}, {"frequency_cm-1": 216, "symmetry": "Ag", "area_percent_of_strongest": 100, "kinetic_energy_and_motion": "Ca 97%"}, {"frequency_cm-1": 263, "symmetry": "Bg", "area_percent_of_strongest": 4, "kinetic_energy_and_motion": "O 93%; stretches Ca–O"}, {"frequency_cm-1": 269, "symmetry": "Ag", "area_percent_of_strongest": 7, "kinetic_energy_and_motion": "Ca 64%, O 36%"}, {"frequency_cm-1": 291, "symmetry": "Ag", "area_percent_of_strongest": 11, "kinetic_energy_and_motion": "O 77%, Ca 23%; stretches Ca–O"}, {"frequency_cm-1": 331, "symmetry": "Ag", "area_percent_of_strongest": 26, "kinetic_energy_and_motion": "Ca 58%, O 42%; stretches Ca–O"}, {"frequency_cm-1": 337, "symmetry": "Bg", "area_percent_of_strongest": 21, "kinetic_energy_and_motion": "O 97%"}, {"frequency_cm-1": 340, "symmetry": "Ag", "area_percent_of_strongest": 12, "kinetic_energy_and_motion": "O 51%, Ca 49%"}, {"frequency_cm-1": 438, "symmetry": "Ag", "area_percent_of_strongest": 34, "kinetic_energy_and_motion": "O 97%"}, {"frequency_cm-1": 477, "symmetry": "Ag", "area_percent_of_strongest": 71, "kinetic_energy_and_motion": "O 88%"}], "optical_modes_by_where_symmetry_allows_them": {"Raman": "8Ag + 4Bg", "infrared": "5Au + 10Bu"}, "mean_electronic_permittivity": 3.53}, "structure": {"cell": {"a": 11.429, "b": 3.44, "c": 8.452, "beta": 119.49}, "sites": [["Sr", "2a", 0, 0, 0], ["Ca", "4i", 0.1979, 0, 0.7962], ["Ca", "4i", 0.399, 0, 0.5952], ["O", "2c", 0, 0, 0.5], ["O", "4i", 0.2039, 0, 0.3082], ["O", "4i", 0.3951, 0, 0.1074]], "relaxed_in": "r²SCAN", "starting_structure": "a calculated one from the Alexandria database"}, "ground_state": {"method": "r²SCAN", "program": "dft", "energy_above_hull_meV_per_atom": 20, "magnetic_order": "none"}, "notes_on_the_results": {"notes": ["The line at 190 cm⁻¹ is 98% as strong as the strongest, so a small error could make them change places.", "In the vibration at 216 cm⁻¹, with the largest move of an atom taken as 0.1 Å, the first-order changes of length include −0.09 to +0.13 Å for Ca–O (2.35 to 2.48 Å long, and changing most at 2.46).", "For the three strongest lines, the sites with at least 15% of the kinetic energy are: Ca2 (53%) and Ca1 (44%) in the Ag line at 216 cm⁻¹; Ca1 (69%) and Ca2 (25%) in the Ag line at 190 cm⁻¹; O2 (63%) and O3 (25%) in the Ag line at 477 cm⁻¹. An element's sites are numbered in the structure's order.", "A separate calculation of its harmonic spectrum, by frozen waves, found no imaginary mode at its own wavevectors."]}, "run_times": {"this_property": ["r²SCAN DFPT Γ-point phonons, permittivity and Born charges with their ground state (10 atoms, 81 k-points, further k-points of its own for the field's response): 19 s on 16 vCPUs (AMD EPYC).", "r²SCAN DFPT Raman tensors and χ⁽²⁾ with their ground state (10 atoms, 50 k-points, 147-point k-mesh for the density and further k-points of its own for the field's response): 41 s on 16 vCPUs (AMD EPYC).", "Together these used 16 vCPU-minutes."]}}